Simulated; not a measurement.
{"formula": "PuVO5", "space_group": "C2/c", "property": "effective masses", "method": {"name": "r²SCAN without spin–orbit coupling or phonons, as the bare bands' conductivity masses, averaged over each edge's carriers at 300 K", "program": "The DFT code and BoltzTraP2 26.3.1"}, "notes": ["A carrier's mass is the harmonic mean over directions.", "The distance to the next band is the least at one k-point, among the states within 0.1 eV of the edge.", "A density-of-states mass is that of one band with both spins which would hold as many carriers.", "The moments are held in their order, which a real crystal may have lost at 300 K. Another order, even of nearly the same energy, can halve or double a heavy mass.", "In reality an actinide's 5f bands are much changed by spin–orbit coupling and by correlation, which are left out, so the figures for any edge that is made of them are only a rough guide.", "Coordinates of k are in the reciprocal axes of the conventional cell.", "The remaining notes are on the crystal's structure and ground state.", "A partly filled 5f shell has several states in r²SCAN, and a calculation can end in one that is up to 0.1 eV per atom above the lowest, with another gap and another ranking of the magnetic orders.", "r²SCAN puts the filled 5f levels of plutonium too high and the empty ones too low, so the real gap may be much wider than r²SCAN's, as it was by 1.5 to 2 eV in our tests of three dioxides.", "With spin–orbit coupling a gap in r²SCAN is usually too narrow, so it needn't be nearer the real one than the gap without.", "r²SCAN can choose the wrong magnetic order, or give one to a crystal that really has none."], "caution": "Some of these results are doubtful; see the notes after them.", "values": {"electron_mass_mₑ": 12, "electron_masses_by_direction_mₑ": {"at 3° from c": 5.4, "at 3° from the normal to the bc plane": 24, "along b": 34}, "electron_density_of_states_mass_mₑ": 7.9, "effective_density_of_conduction_states_at_300_K_per_cm3": 5.6e+20, "conduction_bottom_at": "Γ", "distance_to_the_next_conduction_band_of_its_spin_eV": 0.0, "distance_to_the_conduction_bottom_of_the_other_spin_eV": 0.58, "hole_mass_mₑ": 3.6, "hole_masses_by_direction_mₑ": {"at 3° from c": 1.8, "at 3° from the normal to the bc plane": 7.0, "along b": 7.6}, "hole_density_of_states_mass_mₑ": 2.4, "effective_density_of_valence_states_at_300_K_per_cm3": 9.4e+19, "valence_top_at": "zone-boundary point k = (0, 1, 0)", "distance_to_the_next_valence_band_of_its_spin_eV": 0.05, "distance_to_the_valence_top_of_the_other_spin_eV": 0.92}, "structure": {"cell": {"a": 8.195, "b": 7.936, "c": 7.875, "beta": 119.49}, "sites": [["Pu", "4a", 0, 0, 0], ["V", "4e", 0, 0.388, 0.25], ["O", "4e", 0, 0.9271, 0.25], ["O", "8f", -0.014, 0.2621, 0.0667], ["O", "8f", 0.1966, 0.5097, 0.3403]], "relaxed_in": "r²SCAN", "starting_structure": "a calculated one from the Alexandria database"}, "ground_state": {"method": "r²SCAN", "program": "dft", "energy_above_hull_meV_per_atom": 44, "magnetic_order": "ferromagnetic"}, "notes_on_the_results": {"notes": ["HSE06 puts the valence top near k = (0, 0.5, 0), so the holes' masses may differ from these.", "The gap of these bands, 1.02 eV, is well under HSE06's, 2.40, so their edges may be other states than the real ones, or have other shapes.", "The remaining notes are on the crystal's structure and ground state.", "The ground state's moments on plutonium are the spins alone, without the orbital moments that spin–orbit coupling brings. The real moments on plutonium, and their order, may be quite different, or they may vanish."], "on_the_method": {"known_error": "We have no test on magnets or on bands as narrow as its electrons' and holes', whose masses depend strongly on the functional, and whose real carriers often hop as small polarons."}}, "run_times": {"this_property": ["r²SCAN single point with band energies, 5 runs (14 atoms, 192 k-points, spin-polarised): from 43 s to 2.1 min (both of those: bands at 320 k-points) on 16 vCPUs, summing to 7.3 min.", "BoltzTraP2, band interpolation and Boltzmann transport (14 atoms, 11 bands, 583 irreducible k-points): 10 s on 4 vCPUs (AMD EPYC).", "Together these used 2.0 vCPU-hours."]}}